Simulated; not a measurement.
{"conductor": "NiSi2 (fluorite)", "boundary": "Σ3 (110) twist boundary", "disorientation_deg": 60.0, "series": ["The resistance of grain boundaries in NiSi2 (fluorite): twist on (110)", "The resistance of the Σ3 (110) twist boundary in cubic conductors"], "method": "Landauer transmission at zero bias between two semi-infinite perfect crystals, from plane-wave PAW DFT in our DFT code, in r²SCAN, PBEsol and LAK (the meta-GGA of Lebeda, Aschebrock and Kümmel), all on one structure. The junction's potential comes from a slab of 252 atoms, with about 15 Å or more of each crystal, k-points that span 57 Å or more, Fermi–Dirac occupations at 300 K and no search for lower electronic states. Each crystal's potential comes from a bulk run of its own. The plane waves fade out smoothly around 480 eV in r²SCAN, 360 eV in PBEsol and 570 eV in LAK. The conductance per area, G, is averaged over the electrons' energies at 300 K, with the atoms at rest, and is summed over 872 inequivalent k-points in r²SCAN, which the program refined. With G₁ and G₂ the perfect crystals' ballistic conductances, the specific resistance is 1/G − (1/G₁ + 1/G₂)/2, a formula that takes the arriving electrons' directions to be randomised. 1 fΩ m² is 10⁻¹⁵ Ω m². In r²SCAN, PBEsol and LAK we left out the program's second self-consistent run, at 300 K and on refined k-points.", "structure_found_by": "The clean boundary is flat, ordered and at 0 K. 385 trials on interatomic potentials, ranked by the learned potential PET-MAD, proposed its forms, at the crystal's own composition. r²SCAN relaxed the best in a periodic bicrystal, whose boundaries are about 14 Å apart, and this is the lowest that ended soundly, or the simplest that ties with it. It was then set between two perfect crystals at r²SCAN's lattice, which were held at the offset of that bicrystal's grains, and r²SCAN relaxed the 23 Å between them again, in a slab with about 7 Å or more of each.", "tests": "On 15 ordered grain boundaries in 11 conductors, 25 Å of each crystal in the slab changed the resistance by at most 0.5%. Relaxing a region about 10 Å thicker around each of those boundaries changed its resistance by at most 2%. As a second code, SIESTA with TBtrans repeated 200 of our smaller ordered boundaries in PBEsol, on the same structures and by the same formula. Of those, 95 had a guest, and 183 were drawn at random. It gave no result on 2 more. Our DFT code's whole resistance differed from SIESTA's by a median 1.3%, and by at most 20%.", "lab_check": "We found no usable measurement of the resistance of a boundary or fault in such a compound. On elemental metals' clean boundaries this method missed its lab check, as in earlier studies, since real polycrystals resisted up to several times as much.", "results": {"r²SCAN": {"specific_resistance_fOhm_m2": 2.63, "conductance_per_fOhm_m2": 0.2228, "perfect_crystal's_ballistic_conductance_per_fOhm_m2": 0.539, "percent_of_channels_reflected": 58.7, "percent_that_must_reflect_for_want_of_a_channel_at_the_same_wavevector_of_this_cell": 12.0, "program's_estimate_of_the_k_sum's_error_in_the_conductance_percent": 0.7}, "PBEsol": {"specific_resistance_fOhm_m2": 2.33, "conductance_per_fOhm_m2": 0.2455, "perfect_crystal's_ballistic_conductance_per_fOhm_m2": 0.575, "percent_of_channels_reflected": 57.3, "percent_that_must_reflect_for_want_of_a_channel_at_the_same_wavevector_of_this_cell": 11.0, "program's_estimate_of_the_k_sum's_error_in_the_conductance_percent": 0.7}, "LAK": {"specific_resistance_fOhm_m2": 2.82, "conductance_per_fOhm_m2": 0.2107, "perfect_crystal's_ballistic_conductance_per_fOhm_m2": 0.52, "percent_of_channels_reflected": 59.5, "percent_that_must_reflect_for_want_of_a_channel_at_the_same_wavevector_of_this_cell": 12.0, "program's_estimate_of_the_k_sum's_error_in_the_conductance_percent": 0.7}}, "range_across_methods_as_percent_of_their_mean": 18.8, "resistivity_that_one_such_boundary_across_a_line_every_10_nm_would_add_uOhm_cm": {"r²SCAN": 26.3, "PBEsol": 23.3, "LAK": 28.2}, "copper_calculated_likewise": {"boundary": "Σ5 (210)[001] symmetric tilt boundary", "specific_resistance_fOhm_m2": {"r²SCAN": 0.142, "PBEsol": 0.14, "LAK": 0.146}, "this_boundary's_over_that": {"r²SCAN": 19, "PBEsol": 17, "LAK": 19}}, "the_boundary": {"about": "In r²SCAN, for the clean boundary in the periodic bicrystal. A bond joins unlike atoms within 2.92 Å. An atom is disturbed if its neighbours lie, as a root mean square, over a tenth of the shortest bond from their places in either grain.", "lattice_constants_A": [5.386, 5.386, 5.386], "energy_J_m2": 0.584, "excess_volume_A3_per_A2": 0.09, "repeat's_area_A2": 61.5, "the_boundary's_plane_is": "no mirror or glide plane", "disturbed_atoms_per_nm2": 48.7, "net_bonds_missing_per_nm2": 6.5, "shortest_distances_A": {"bicrystal": {"Ni–Ni": 2.56, "Ni–Si": 2.25, "Si–Si": 2.35}, "bulk": {"Ni–Ni": 3.81, "Ni–Si": 2.33, "Si–Si": 2.69}}}, "its_electrons": {"method": "r²SCAN", "percent_reflected_at_0.15_eV_below_the_Fermi_level_at_it_and_0.15_eV_above": [63, 59, 54], "least_and_most_Bader_charge_e": {"between_the_crystals": {"Si": [0.38, 0.6], "Ni": [-1.08, -0.78]}, "in_the_lower_crystal": {"Si": 0.49, "Ni": -0.99}}}, "structure": {"repeat_in_the_plane_A": [[6.5966, 0.0, 0.0], [0.0, 9.329, 0.0]], "lower_crystal": {"fills_the_heights_below_A": 2.946, "vectors_A": [[-2.1989, -3.1097, 0.0], [4.3977, -3.1097, 0.0], [-1.0994, 3.1097, 1.9043]], "atoms_A": [["Ni", 1.649, 0.0, 5.802], ["Si", 2.749, -0.777, 7.707], ["Si", 4.947, -2.332, 11.515]]}, "atoms_between_A": [["Si", 2.752, 3.887, 3.896], ["Si", 0.553, 0.775, 3.9], ["Si", 4.95, 6.995, 3.897], ["Si", 4.946, 2.334, 3.897], ["Si", 2.746, 8.555, 3.9], ["Si", 0.547, 5.443, 3.896], ["Ni", 2.748, 6.221, 3.897], ["Ni", 0.551, 3.108, 3.897], ["Ni", 4.948, 0.0, 3.886], ["Si", 1.646, 6.999, 5.805], ["Si", 6.051, 3.887, 5.804], ["Si", 3.847, 0.78, 5.789], ["Si", 3.845, 5.443, 5.804], ["Si", 1.653, 2.332, 5.805], ["Si", 6.049, 8.55, 5.789], ["Ni", 1.65, 0.001, 5.81], ["Ni", 6.045, 6.218, 5.802], ["Ni", 3.851, 3.113, 5.802], ["Ni", 4.948, 0.001, 7.68], ["Si", 4.942, 6.998, 7.698], ["Si", 4.955, 2.334, 7.698], ["Si", 0.551, 5.435, 7.699], ["Si", 2.749, 3.897, 7.699], ["Ni", 2.742, 6.228, 7.718], ["Ni", 0.558, 3.103, 7.718], ["Si", 0.551, 0.776, 7.715], ["Si", 2.749, 8.556, 7.715], ["Si", 6.059, 8.54, 9.571], ["Si", 3.838, 0.793, 9.571], ["Ni", 6.04, 6.204, 9.588], ["Ni", 3.857, 3.129, 9.588], ["Si", 3.835, 5.447, 9.621], ["Si", 6.063, 3.885, 9.621], ["Si", 1.634, 6.995, 9.627], ["Si", 1.667, 2.338, 9.627], ["Ni", 1.65, 0.002, 9.632], ["Ni", 4.949, 0.002, 11.397], ["Si", 4.907, 7.008, 11.451], ["Si", 4.991, 2.326, 11.451], ["Si", 0.535, 5.451, 11.521], ["Si", 2.766, 3.882, 11.521], ["Ni", 2.717, 6.222, 11.532], ["Ni", 0.584, 3.111, 11.532], ["Si", 2.737, 8.555, 11.555], ["Si", 0.565, 0.778, 11.555], ["Ni", 5.95, 6.279, 13.312], ["Ni", 3.949, 3.055, 13.312], ["Si", 5.983, 8.605, 13.319], ["Si", 3.916, 0.729, 13.319], ["Si", 3.859, 5.404, 13.38], ["Si", 6.04, 3.93, 13.38], ["Si", 1.566, 6.986, 13.473], ["Si", 1.736, 2.349, 13.474], ["Ni", 1.651, 0.003, 13.478], ["Ni", 4.95, 0.003, 15.351], ["Si", 5.035, 6.987, 15.356], ["Si", 4.864, 2.349, 15.356], ["Si", 2.742, 5.405, 15.45], ["Si", 0.561, 3.931, 15.45], ["Ni", 2.652, 3.056, 15.518], ["Si", 2.685, 0.729, 15.51], ["Si", 0.618, 8.606, 15.511], ["Ni", 0.651, 6.28, 15.518], ["Si", 3.864, 8.557, 17.275], ["Si", 6.036, 0.779, 17.275], ["Ni", 3.883, 6.223, 17.298], ["Ni", 6.016, 3.113, 17.298], ["Si", 3.834, 3.883, 17.309], ["Si", 6.065, 5.452, 17.309], ["Si", 1.61, 2.327, 17.379], ["Si", 1.693, 7.009, 17.378], ["Ni", 1.651, 0.003, 17.433], ["Si", 4.966, 6.997, 19.203], ["Si", 2.766, 5.449, 19.209], ["Ni", 4.95, 0.004, 19.198], ["Si", 4.934, 2.34, 19.203], ["Si", 0.537, 3.887, 19.208], ["Ni", 2.743, 3.131, 19.242], ["Ni", 0.56, 6.205, 19.242], ["Si", 2.762, 0.795, 19.259], ["Si", 0.541, 8.541, 19.259], ["Ni", 3.857, 6.231, 21.112], ["Si", 3.851, 8.559, 21.115], ["Si", 6.049, 0.778, 21.115], ["Si", 3.851, 3.9, 21.131], ["Ni", 6.042, 3.106, 21.112], ["Si", 1.645, 2.337, 21.132], ["Si", 1.658, 7.0, 21.132], ["Si", 6.049, 5.438, 21.131], ["Ni", 1.652, 0.004, 21.15], ["Si", 2.755, 5.447, 23.026], ["Si", 0.55, 8.554, 23.041], ["Si", 4.946, 2.336, 23.025], ["Si", 0.548, 3.891, 23.025], ["Si", 4.953, 7.002, 23.025], ["Si", 2.753, 0.784, 23.041], ["Ni", 2.749, 3.117, 23.028], ["Ni", 0.554, 6.221, 23.028], ["Ni", 4.95, 0.004, 23.02], ["Si", 6.052, 5.447, 24.934], ["Si", 3.853, 8.559, 24.93], ["Si", 1.654, 2.339, 24.933], ["Si", 3.847, 3.892, 24.933], ["Si", 1.649, 7.0, 24.933], ["Si", 6.046, 0.779, 24.93], ["Ni", 6.048, 3.113, 24.933], ["Ni", 3.851, 6.226, 24.933], ["Ni", 1.651, 0.005, 24.944]], "upper_crystal": {"fills_the_heights_above_A": 25.884, "vectors_A": [[2.1989, -3.1097, 0.0], [4.3977, 3.1097, 0.0], [-3.2983, 0.0, 1.9043]], "atoms_A": [["Ni", 2.751, 3.115, 19.219], ["Si", 3.85, 3.892, 21.123], ["Si", 6.049, 5.447, 24.932]]}}, "run_times": ["r²SCAN relaxation between two leads, in our DFT code (180 atoms): 179 s on 32 vCPUs (AMD EPYC).", "r²SCAN transmission in our DFT code, in which at least one calculation stopped for want of memory (252 atoms): 443 s on 32 vCPUs (AMD EPYC).", "r²SCAN transmission in our DFT code (252 atoms): 613 s on one H100.", "PBEsol transmission in our DFT code (252 atoms): 7,047 s on 32 vCPUs (Intel Xeon).", "LAK transmission in our DFT code, in which at least one calculation stopped for want of memory: 1,205 s on 32 vCPUs (Intel Xeon).", "LAK transmission in our DFT code (252 atoms): 1,148 s on one H100."]}